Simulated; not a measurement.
{"material": "amorphous SiO₂/largely crystalline HfO₂ with an oxide layer of 75% Eu and 25% Ga", "family": "dipole layers between amorphous silica and largely crystalline hafnia", "design": {"dopant": "Ga", "codopant": "Eu", "share": 75}, "added_cations_1e14_per_cm2": {"Eu": 5.44, "Ga": 1.81}, "method": "Learned potentials made this structure. NEP89 quenched the two films, and PET-MAD relaxed them, and then, with every mass set to 25 u, melted the middle of the stack at 5000 K, held it at 3200 K for 4.5 ps, cooled it to 1400 K in 9 ps and then to 100 K, and relaxed it. r²SCAN in VASP at 420 eV (PAW, Γ point, dipole correction) then relaxed it for up to 12 steps, towards 0.12 eV/Å. Atoms tagged 0 stayed where the potentials put them, and those tagged 2 moved as one body. A threshold shift is the vacuum step of a blank, which is the same stack with a layer of HfO₂, less this stack's. The learned potential is poor for open 4f shells, so it melted Y in place of Eu, and only the DFT relaxation tells the two apart. There Eu is trivalent, with its 4f electrons held in the core, so their levels are left out of the gap. Our DFT code has no PAW file of Eu, Gd or Yb with 4f in the core, so VASP calculated these cells. The undoped ones are our DFT code's.", "check_against_measurements": "This method missed its check: for six elements, differences between mean shifts were 0.32 V off, where 0.25 was allowed and predicting no change gives 0.44. That supports a large change's direction, and not its size. The other quantities are unchecked. No measured shift was compared for Eu. No measured shift was compared for Ga.", "limits": "There is no silicon channel, gate metal or fixed charge, and the layer was put at the interface by hand. The potentials have no explicit long-range electrostatics. PET-MAD's energies favour large dipoles more than r²SCAN's do, so it probably exaggerates differences between layers. The slab's free faces can set its gap. The melt's height is fixed by an assumed volume for each oxide, which the added thickness mostly repeats.", "note": "This is one small glass. Its step scatters from glass to glass by 0.6 to 1.2 V, depending on the layer, so only the mean of many is a prediction. A state's shares are of its weight inside VASP's PAW spheres, and another division would give other shares.", "zero_of_the_shifts": "The blank only adds HfO₂ to HfO₂, which should shift nothing, yet its vacuum step lies 0.26 ± 0.05 V from that of the stack with no layer, for an unknown cause. So the zero of these shifts is unsure by about that much, and those from the blank were mostly more negative than the measured ones.", "threshold_shift_of_all_cells_V": {"mean": -0.338, "standard_error": 0.074, "cells": 128, "mean_from_the_stack_with_no_layer": -0.073}, "r2SCAN": {"vacuum_step_hafnia_less_silica_eV": -0.941, "slab_gap_eV": 4.243, "highest_filled_state_shares": {"O": 0.95, "Si": 0.0, "Hf": 0.05, "Eu": 0.0, "Ga": 0.0}, "lowest_empty_state_shares": {"O": 0.36, "Si": 0.03, "Hf": 0.1, "Eu": 0.34, "Ga": 0.16}, "threshold_shift_V": -0.685, "largest_force_left_eV_per_angstrom": 0.234, "dopants": {"Eu": {"effective_coordination_number": 4.67, "oxygen_bond_angstrom": 2.283, "share_of_its_oxygens_on_Si": 0.48, "share_of_its_oxygens_on_Hf": 0.52}, "Ga": {"effective_coordination_number": 3.94, "oxygen_bond_angstrom": 1.851, "share_of_its_oxygens_on_Si": 0.14, "share_of_its_oxygens_on_Hf": 0.71}}, "Si_O_Si_bridges": 42, "oxygens_on_one_Si": 12, "O_O_bonds": 0}, "structure_from_the_learned_potentials": {"cell_angstrom": [10.5, 10.5, 29.0], "elements": "O Si O O O O O O O O O O O Si Si Si O O Si Si O O O O Si Si O Si Si O Si O Si O O O O Si O Si Si O O O Si O O O O O Si O O O O O O O Si O Si O Si O O Si Si Si Si O O O O Hf O O O Hf O O O Hf O O Hf O O Hf Hf O O Hf O O O O Hf O O O O Hf Hf O Hf O Hf Hf O Hf O O O Hf O O Hf O O Hf O O O Hf Hf O Hf O O O O Hf Hf O O Hf O O O O O Hf O O O O Eu Eu Eu O O Ga O O O Eu Eu O Eu Ga O O O O", "tags": "10011000111011110011001000001110011011000111110101101001111000011100110012112122211122112221111112212122222121121222112122112111221221122111222111111111111111111111", "positions_angstrom": [[0.272, 0.646, 9.806], [8.002, 7.991, 6.147], [7.133, 3.147, 7.518], [7.912, 6.597, 9.639], [1.092, 6.535, 10.681], [8.863, 3.274, 5.61], [6.727, 7.056, 5.76], [1.797, 2.548, 8.597], [0.706, 9.703, 11.898], [7.755, 2.93, 16.316], [2.86, 8.159, 9.678], [3.029, 1.208, 6.683], [2.161, 2.875, 11.554], [8.827, 1.646, 12.776], [0.648, 3.441, 11.828], [9.106, 3.854, 16.271], [7.755, 9.486, 5.485], [6.931, 1.698, 5.261], [4.886, 5.401, 11.763], [5.414, 9.54, 12.318], [6.109, 5.636, 7.893], [7.339, 0.576, 7.621], [4.823, 2.373, 11.266], [2.779, 5.827, 8.498], [5.842, 5.8, 6.306], [6.678, 1.872, 8.388], [9.803, 2.257, 8.066], [6.895, 0.259, 6.063], [4.328, 8.805, 9.523], [3.304, 1.773, 13.534], [0.668, 6.512, 12.296], [10.271, 7.116, 8.278], [10.006, 3.238, 6.747], [4.155, 4.246, 12.685], [7.522, 2.579, 12.304], [5.298, 10.439, 6.065], [5.934, 5.209, 10.533], [6.337, 1.799, 11.474], [10.113, 4.796, 7.193], [2.876, 5.554, 6.899], [8.895, 7.682, 8.936], [6.956, 1.764, 9.966], [3.572, 7.535, 16.133], [4.713, 9.655, 10.835], [10.06, 10.085, 10.843], [0.762, 4.867, 12.557], [8.03, 8.326, 7.731], [3.598, 6.126, 11.09], [1.516, 6.285, 6.314], [6.7, 8.611, 12.417], [3.606, 2.751, 12.278], [4.183, 9.732, 8.23], [8.526, 1.177, 14.274], [0.881, 2.665, 6.098], [4.234, 6.1, 6.175], [9.352, 8.853, 10.005], [5.576, 6.226, 12.98], [6.013, 0.564, 12.512], [2.524, 6.607, 9.934], [3.01, 3.944, 6.705], [10.464, 6.344, 6.854], [6.355, 4.455, 5.491], [4.367, 0.51, 7.268], [1.764, 7.346, 13.202], [10.478, 3.3, 10.361], [6.339, 6.28, 9.348], [2.219, 2.569, 7.017], [7.271, 3.165, 5.905], [0.364, 2.152, 9.266], [5.448, 7.629, 9.39], [9.401, 7.14, 5.848], [5.075, 1.674, 8.171], [7.543, 4.492, 19.895], [9.22, 9.89, 23.311], [2.231, 4.156, 17.948], [0.453, 9.751, 19.862], [5.72, 8.427, 21.918], [9.121, 5.797, 19.644], [2.22, 0.65, 21.731], [2.221, 3.175, 21.919], [7.471, 0.684, 23.687], [7.344, 8.73, 17.492], [4.008, 7.033, 19.983], [7.479, 9.723, 19.366], [7.47, 7.308, 22.208], [3.969, 5.934, 23.679], [9.016, 5.14, 15.327], [4.045, 3.034, 18.289], [2.221, 9.892, 23.312], [3.972, 8.742, 23.739], [9.218, 0.644, 21.728], [5.692, 0.295, 19.548], [4.176, 2.456, 16.293], [2.54, 5.04, 15.174], [9.274, 1.732, 18.178], [1.176, 0.584, 15.071], [7.435, 3.042, 18.533], [3.971, 0.684, 23.683], [2.221, 8.425, 21.92], [7.475, 10.375, 16.353], [5.721, 5.901, 21.726], [2.27, 5.5, 19.685], [3.97, 2.059, 22.212], [9.22, 3.17, 21.923], [5.721, 4.644, 23.308], [7.467, 3.494, 23.738], [3.969, 7.311, 22.209], [0.522, 3.0, 18.471], [7.469, 8.742, 23.734], [4.002, 8.223, 18.2], [0.373, 7.07, 20.031], [0.472, 3.491, 23.738], [0.422, 4.528, 19.786], [5.721, 9.893, 23.311], [9.222, 8.421, 21.92], [0.468, 5.932, 23.688], [9.22, 0.306, 19.614], [7.484, 6.968, 20.156], [9.224, 5.894, 21.727], [2.238, 0.322, 19.567], [2.215, 5.899, 21.729], [3.971, 3.494, 23.737], [2.202, 6.815, 18.189], [0.509, 8.278, 18.365], [0.47, 7.305, 22.213], [0.538, 7.32, 16.322], [5.788, 5.782, 19.569], [5.43, 9.627, 17.724], [0.471, 8.741, 23.739], [7.47, 5.935, 23.679], [0.498, 1.783, 20.094], [2.22, 4.643, 23.311], [7.469, 2.057, 22.213], [2.194, 9.37, 18.049], [3.99, 4.503, 19.809], [0.471, 2.056, 22.212], [5.72, 3.176, 21.917], [3.996, 1.753, 19.93], [5.778, 4.229, 18.119], [2.079, 1.685, 18.036], [5.723, 0.65, 21.73], [9.221, 4.642, 23.311], [0.468, 0.682, 23.683], [7.476, 1.713, 20.095], [5.848, 7.163, 18.05], [8.923, 0.442, 11.676], [7.691, 7.107, 13.402], [9.659, 0.661, 16.045], [2.083, 10.028, 13.423], [9.014, 7.073, 18.017], [10.256, 2.481, 12.804], [9.315, 6.752, 16.173], [10.494, 2.967, 16.203], [3.986, 9.705, 19.79], [9.654, 6.934, 12.628], [2.245, 2.658, 15.394], [3.669, 6.823, 14.082], [7.903, 7.745, 15.578], [6.17, 1.431, 15.81], [2.122, 6.299, 16.391], [4.209, 9.131, 13.368], [9.538, 9.58, 17.724], [5.896, 1.702, 18.064], [9.177, 4.327, 17.88]]}, "structure_after_r2SCAN": {"cell_angstrom": [10.5, 10.5, 29.0], "elements": "O Si O O O O O O O O O O O Si Si Si O O Si Si O O O O Si Si O Si Si O Si O Si O O O O Si O Si Si O O O Si O O O O O Si O O O O O O O Si O Si O Si O O Si Si Si Si O O O O Hf O O O Hf O O O Hf O O Hf O O Hf Hf O O Hf O O O O Hf O O O O Hf Hf O Hf O Hf Hf O Hf O O O Hf O O Hf O O Hf O O O Hf Hf O Hf O O O O Hf Hf O O Hf O O O O O Hf O O O O Eu Eu Eu O O Ga O O O Eu Eu O Eu Ga O O O O", "tags": "10011000111011110011001000001110011011000111110101101001111000011100110012112122211122112221111112212122222121121222112122112111221221122111222111111111111111111111", "positions_angstrom": [[0.321, 0.603, 9.756], [8.002, 7.991, 6.147], [7.133, 3.147, 7.518], [7.934, 6.578, 9.645], [1.148, 6.468, 10.644], [8.863, 3.274, 5.61], [6.727, 7.056, 5.76], [1.797, 2.548, 8.597], [0.694, 9.57, 11.809], [7.923, 2.537, 16.241], [2.925, 8.133, 9.737], [3.029, 1.208, 6.683], [2.159, 2.714, 11.58], [8.842, 1.578, 12.751], [0.676, 3.35, 11.85], [9.287, 3.44, 16.201], [7.755, 9.486, 5.485], [6.931, 1.698, 5.261], [4.949, 5.232, 11.655], [5.548, 9.409, 12.274], [6.109, 5.636, 7.893], [7.339, 0.576, 7.621], [4.844, 2.18, 11.193], [2.779, 5.827, 8.498], [5.842, 5.8, 6.306], [6.678, 1.872, 8.388], [9.803, 2.257, 8.066], [6.895, 0.259, 6.063], [4.377, 8.798, 9.518], [3.433, 1.55, 13.438], [0.764, 6.416, 12.249], [10.271, 7.116, 8.278], [10.006, 3.238, 6.747], [4.215, 4.079, 12.567], [7.512, 2.508, 12.328], [5.298, 10.439, 6.065], [5.963, 5.078, 10.409], [6.376, 1.689, 11.458], [10.113, 4.796, 7.193], [2.876, 5.554, 6.899], [8.895, 7.682, 8.936], [7.003, 1.733, 9.954], [3.74, 7.131, 16.093], [4.778, 9.635, 10.835], [10.081, 10.056, 10.783], [0.88, 4.787, 12.524], [8.03, 8.326, 7.731], [3.659, 6.018, 11.054], [1.516, 6.285, 6.314], [6.846, 8.496, 12.251], [3.642, 2.569, 12.217], [4.183, 9.732, 8.23], [8.54, 0.954, 14.193], [0.881, 2.665, 6.098], [4.234, 6.1, 6.175], [9.322, 8.857, 9.974], [5.703, 6.015, 12.854], [6.116, 0.446, 12.526], [2.581, 6.572, 9.932], [3.01, 3.944, 6.705], [10.464, 6.344, 6.854], [6.355, 4.455, 5.491], [4.367, 0.51, 7.268], [1.888, 7.242, 13.121], [10.488, 3.236, 10.388], [6.371, 6.255, 9.335], [2.219, 2.569, 7.017], [7.271, 3.165, 5.905], [0.37, 2.125, 9.26], [5.479, 7.605, 9.395], [9.401, 7.14, 5.848], [5.075, 1.674, 8.171], [7.719, 3.968, 19.763], [9.391, 9.323, 23.16], [2.42, 3.614, 17.82], [0.606, 9.243, 19.738], [5.891, 7.859, 21.767], [9.3, 5.272, 19.511], [2.391, 0.082, 21.58], [2.392, 2.608, 21.768], [7.642, 0.116, 23.536], [7.478, 8.268, 17.402], [4.168, 6.485, 19.846], [7.627, 9.227, 19.253], [7.64, 6.741, 22.057], [4.139, 5.367, 23.528], [9.269, 4.718, 15.245], [4.273, 2.528, 18.176], [2.392, 9.324, 23.162], [4.142, 8.175, 23.588], [9.389, 0.077, 21.577], [5.844, -0.206, 19.413], [4.397, 2.065, 16.185], [2.655, 4.696, 15.039], [9.428, 1.249, 18.076], [1.295, 0.216, 14.939], [7.6, 2.528, 18.412], [4.141, 0.117, 23.532], [2.391, 7.858, 21.769], [7.58, 9.896, 16.215], [5.892, 5.334, 21.575], [2.457, 4.956, 19.548], [4.141, 1.492, 22.061], [9.391, 2.602, 21.772], [5.891, 4.076, 23.157], [7.638, 2.927, 23.587], [4.14, 6.743, 22.058], [0.697, 2.483, 18.375], [7.64, 8.175, 23.583], [4.173, 7.731, 18.124], [0.523, 6.545, 19.914], [0.642, 2.924, 23.587], [0.624, 3.999, 19.669], [5.892, 9.326, 23.16], [9.393, 7.854, 21.769], [0.638, 5.365, 23.537], [9.37, -0.206, 19.483], [7.665, 6.431, 20.008], [9.394, 5.326, 21.576], [2.401, -0.194, 19.428], [2.385, 5.331, 21.578], [4.142, 2.926, 23.586], [2.306, 6.308, 18.097], [0.651, 7.793, 18.29], [0.641, 6.737, 22.062], [0.716, 7.007, 16.171], [5.974, 5.261, 19.43], [5.589, 9.118, 17.647], [0.642, 8.174, 23.588], [7.64, 5.368, 23.528], [0.669, 1.247, 19.958], [2.391, 4.075, 23.16], [7.64, 1.49, 22.062], [2.356, 8.849, 17.962], [4.178, 3.972, 19.672], [0.642, 1.489, 22.061], [5.891, 2.609, 21.766], [4.157, 1.219, 19.794], [5.964, 3.738, 18.0], [2.219, 1.155, 17.892], [5.894, 0.083, 21.58], [9.391, 4.074, 23.16], [0.639, 0.114, 23.532], [7.644, 1.186, 19.962], [6.024, 6.67, 17.947], [8.964, 0.456, 11.585], [7.779, 6.93, 13.309], [9.789, 0.201, 15.933], [2.214, 9.739, 13.272], [9.234, 6.572, 17.903], [10.232, 2.46, 12.845], [9.517, 6.35, 16.049], [10.642, 2.516, 16.139], [4.148, 9.191, 19.682], [9.77, 6.844, 12.585], [2.4, 2.303, 15.367], [3.789, 6.516, 14.005], [8.064, 7.338, 15.52], [6.365, 1.027, 15.493], [2.254, 5.919, 16.299], [4.428, 8.917, 13.356], [9.656, 9.096, 17.646], [6.062, 1.211, 17.945], [9.372, 3.857, 17.811]]}, "run_times": ["melt and quench of 2 cells with the learned potential PET-MAD, 64 runs (164 atoms): 2,820 to 4,438 s each on 4 vCPUs (AMD EPYC, Intel Xeon).", "r²SCAN relaxation in VASP, 128 runs (164 atoms): 998 to 4,667 s each on 16 vCPUs (AMD EPYC, Intel Xeon).", "HSE06 single point in VASP, 4 runs (164 atoms): 1,735 to 1,908 s each on 16 vCPUs (AMD EPYC, Intel Xeon)."]}